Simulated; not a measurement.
{"material": "amorphous SiO₂/largely crystalline HfO₂ with an oxide layer of 50% Eu and 50% La", "family": "dipole layers between amorphous silica and largely crystalline hafnia", "design": {"dopant": "La", "codopant": "Eu", "share": 50}, "added_cations_1e14_per_cm2": {"Eu": 3.63, "La": 3.63}, "method": "Learned potentials made this structure. NEP89 quenched the two films, and PET-MAD relaxed them, and then, with every mass set to 25 u, melted the middle of the stack at 5000 K, held it at 3200 K for 4.5 ps, cooled it to 1400 K in 9 ps and then to 100 K, and relaxed it. r²SCAN in VASP at 420 eV (PAW, Γ point, dipole correction) then relaxed it for up to 12 steps, towards 0.12 eV/Å. Atoms tagged 0 stayed where the potentials put them, and those tagged 2 moved as one body. A threshold shift is the vacuum step of a blank, which is the same stack with a layer of HfO₂, less this stack's. The learned potential is poor for open 4f shells, so it melted Y in place of Eu, and only the DFT relaxation tells the two apart. There Eu is trivalent, with its 4f electrons held in the core, so their levels are left out of the gap. Our DFT code has no PAW file of Eu, Gd or Yb with 4f in the core, so VASP calculated these cells. The undoped ones are our DFT code's.", "check_against_measurements": "This method missed its check: for six elements, differences between mean shifts were 0.32 V off, where 0.25 was allowed and predicting no change gives 0.44. That supports a large change's direction, and not its size. The other quantities are unchecked. No measured shift was compared for Eu.", "limits": "There is no silicon channel, gate metal or fixed charge, and the layer was put at the interface by hand. The potentials have no explicit long-range electrostatics. PET-MAD's energies favour large dipoles more than r²SCAN's do, so it probably exaggerates differences between layers. The slab's free faces can set its gap. The melt's height is fixed by an assumed volume for each oxide, which the added thickness mostly repeats.", "note": "This is one small glass. Its step scatters from glass to glass by 0.6 to 1.2 V, depending on the layer, so only the mean of many is a prediction. A state's shares are of its weight inside VASP's PAW spheres, and another division would give other shares.", "zero_of_the_shifts": "The blank only adds HfO₂ to HfO₂, which should shift nothing, yet its vacuum step lies 0.26 ± 0.05 V from that of the stack with no layer, for an unknown cause. So the zero of these shifts is unsure by about that much, and those from the blank were mostly more negative than the measured ones.", "threshold_shift_of_all_cells_V": {"mean": -0.536, "standard_error": 0.068, "cells": 127, "mean_from_the_stack_with_no_layer": -0.275}, "r2SCAN": {"vacuum_step_hafnia_less_silica_eV": -0.073, "slab_gap_eV": 3.841, "highest_filled_state_shares": {"Si": 0.0, "O": 0.94, "Hf": 0.06, "La": 0.0, "Eu": 0.0}, "lowest_empty_state_shares": {"Si": 0.03, "O": 0.12, "Hf": 0.12, "La": 0.34, "Eu": 0.4}, "threshold_shift_V": -1.71, "largest_force_left_eV_per_angstrom": 0.206, "dopants": {"Eu": {"effective_coordination_number": 5.5, "oxygen_bond_angstrom": 2.373, "share_of_its_oxygens_on_Si": 0.59, "share_of_its_oxygens_on_Hf": 0.47}, "La": {"effective_coordination_number": 5.83, "oxygen_bond_angstrom": 2.463, "share_of_its_oxygens_on_Si": 0.25, "share_of_its_oxygens_on_Hf": 0.75}}, "Si_O_Si_bridges": 43, "oxygens_on_one_Si": 10, "O_O_bonds": 0}, "structure_from_the_learned_potentials": {"cell_angstrom": [10.5, 10.5, 30.0], "elements": "Si Si Si O O Si O Si O O O O O Si O Si O Si O O O Si O O Si O O O O O Si Si Si O Si Si O Si O O O O Si O Si O O O O O Si Si O O O Si Si O O O Si O O Si O O O O O O O O O O Hf O Hf Hf Hf O O Hf O O O O O O Hf Hf O Hf Hf O O Hf Hf O O Hf Hf Hf O O O Hf O Hf O Hf Hf O O O O O Hf O O Hf O O O O O O O O O O Hf O O O O O Hf O O Hf O O O Hf O La O La O O La O O O O La O Eu O Eu O O Eu Eu", "tags": "01111111100001010101110111110010001100111110011111000000000100001001011121112222112112211221212212122121211122121112112211112121121122212122222111111111111111111111", "positions_angstrom": [[6.223, 4.49, 6.853], [5.817, 4.222, 9.892], [8.318, 2.813, 11.063], [4.575, 5.241, 16.817], [5.682, 6.136, 13.344], [0.97, 5.949, 10.942], [0.963, 5.051, 9.594], [9.962, 0.554, 14.233], [2.904, 0.139, 13.779], [4.187, 0.811, 6.202], [7.568, 8.087, 6.304], [6.368, 3.982, 8.381], [7.666, 4.291, 6.105], [4.95, 7.505, 12.808], [9.73, 7.758, 7.785], [4.297, 2.204, 11.686], [4.166, 2.169, 8.397], [8.586, 9.345, 12.176], [9.373, 4.705, 8.04], [10.012, 9.173, 11.392], [0.532, 1.323, 13.205], [1.994, 0.797, 12.626], [4.89, 8.663, 6.658], [8.756, 3.204, 18.088], [8.534, 6.47, 12.107], [5.32, 5.749, 9.883], [7.553, 6.635, 10.814], [7.316, 9.82, 11.246], [3.679, 10.112, 8.496], [10.27, 10.38, 7.513], [7.426, 0.043, 9.746], [9.988, 9.17, 8.527], [6.169, 7.696, 7.113], [6.127, 0.39, 8.678], [6.159, 7.103, 10.152], [2.294, 6.03, 13.367], [9.416, 6.224, 5.756], [9.2, 7.764, 6.251], [9.675, 3.369, 10.384], [3.028, 5.035, 14.396], [2.709, 2.119, 12.018], [9.951, 6.149, 11.424], [1.016, 8.956, 10.774], [8.571, 9.499, 9.204], [10.389, 3.931, 9.052], [5.261, 7.891, 11.261], [7.966, 1.517, 10.157], [7.069, 3.897, 10.912], [1.593, 7.457, 10.938], [9.405, 1.698, 15.266], [9.216, 4.729, 6.409], [3.746, 9.859, 6.876], [6.428, 7.874, 8.737], [5.076, 3.48, 6.248], [2.205, 9.547, 6.336], [0.645, 10.102, 6.18], [0.906, 2.618, 6.51], [0.977, 9.071, 9.147], [0.717, 1.18, 5.708], [4.622, 3.464, 10.706], [3.995, 2.358, 6.776], [5.842, 6.102, 6.815], [2.51, 2.918, 6.384], [4.596, 0.791, 9.159], [4.586, 0.882, 10.757], [0.59, 2.769, 8.13], [10.373, 3.712, 5.834], [1.858, 10.128, 11.485], [10.183, 8.895, 5.485], [5.37, 8.702, 13.844], [5.198, 2.181, 13.036], [1.9, 5.179, 12.031], [9.847, 4.531, 22.693], [6.386, 1.964, 18.588], [4.904, 3.175, 17.693], [10.384, 6.396, 18.476], [1.098, 0.396, 22.986], [6.346, 8.304, 24.083], [2.842, 3.058, 24.085], [6.346, 9.778, 22.694], [0.33, 1.394, 18.695], [7.844, 2.002, 16.843], [6.346, 1.806, 22.5], [0.667, 4.099, 15.891], [2.12, 7.02, 16.396], [4.594, 1.761, 24.458], [1.096, 1.766, 24.458], [8.458, 0.208, 17.516], [6.392, 0.909, 20.219], [9.846, 3.06, 24.086], [2.848, 9.781, 22.7], [9.898, 6.951, 20.402], [6.343, 3.056, 24.085], [1.018, 6.822, 13.914], [1.096, 7.014, 24.459], [9.849, 8.308, 24.087], [4.396, 9.632, 17.931], [2.847, 1.808, 22.5], [8.558, 5.445, 20.446], [4.596, 0.394, 22.985], [4.594, 5.642, 22.979], [7.601, 8.944, 17.873], [6.349, 7.054, 22.496], [6.313, 7.234, 18.212], [8.092, 1.761, 24.457], [10.416, 10.024, 19.43], [4.4, 5.628, 20.716], [2.729, 1.47, 20.3], [8.097, 7.011, 24.452], [1.096, 5.647, 22.983], [4.82, 6.109, 18.781], [1.092, 4.208, 24.512], [6.102, 9.775, 19.13], [8.322, 5.34, 13.228], [4.511, 0.639, 20.9], [4.595, 4.202, 24.506], [2.444, 4.915, 16.297], [3.812, 3.112, 19.476], [9.852, 1.81, 22.502], [2.847, 8.306, 24.085], [8.123, 7.552, 16.494], [6.115, 4.557, 18.608], [0.907, 8.328, 20.084], [8.3, 0.73, 20.74], [8.094, 4.204, 24.508], [1.452, 3.061, 20.553], [9.849, 9.781, 22.699], [3.638, 7.965, 18.61], [0.902, 9.377, 17.768], [6.345, 4.528, 22.693], [1.583, 7.507, 18.287], [7.77, 3.877, 15.468], [4.598, 7.009, 24.452], [2.845, 7.058, 22.498], [9.857, 7.06, 22.499], [3.222, 0.633, 18.51], [8.095, 5.643, 22.981], [8.858, 8.572, 19.467], [2.843, 4.53, 22.697], [8.096, 0.392, 22.986], [4.598, 9.451, 24.51], [8.095, 9.453, 24.511], [1.098, 9.456, 24.515], [2.646, 4.654, 20.371], [3.339, 7.324, 13.113], [6.137, 7.158, 15.58], [0.99, 5.683, 20.894], [8.23, 5.434, 17.937], [1.119, 0.353, 20.876], [0.364, 10.022, 15.056], [9.68, 2.94, 20.352], [8.397, 2.722, 12.666], [3.094, 2.999, 16.752], [5.845, 1.979, 16.122], [5.938, 9.397, 16.5], [1.454, 1.197, 16.807], [8.745, 10.403, 13.39], [4.934, 0.254, 14.759], [3.407, 9.905, 16.157], [9.692, 3.833, 14.374], [8.333, 7.904, 12.868], [2.626, 5.529, 18.555], [6.571, 3.968, 13.508], [1.965, 8.594, 14.852]]}, "structure_after_r2SCAN": {"cell_angstrom": [10.5, 10.5, 30.0], "elements": "Si Si Si O O Si O Si O O O O O Si O Si O Si O O O Si O O Si O O O O O Si Si Si O Si Si O Si O O O O Si O Si O O O O O Si Si O O O Si Si O O O Si O O Si O O O O O O O O O O Hf O Hf Hf Hf O O Hf O O O O O O Hf Hf O Hf Hf O O Hf Hf O O Hf Hf Hf O O O Hf O Hf O Hf Hf O O O O O Hf O O Hf O O O O O O O O O O Hf O O O O O Hf O O Hf O O O Hf O La O La O O La O O O O La O Eu O Eu O O Eu Eu", "tags": "01111111100001010101110111110010001100111110011111000000000100001001011121112222112112211221212212122121211122121112112211112121121122212122222111111111111111111111", "positions_angstrom": [[6.223, 4.49, 6.853], [5.882, 4.221, 9.906], [8.35, 2.822, 11.094], [5.088, 4.828, 16.449], [5.723, 6.041, 13.226], [0.973, 5.905, 10.929], [0.935, 5.087, 9.539], [10.076, 0.505, 14.073], [2.976, 0.227, 13.828], [4.187, 0.811, 6.202], [7.568, 8.087, 6.304], [6.368, 3.982, 8.381], [7.666, 4.291, 6.105], [4.938, 7.378, 12.758], [9.73, 7.758, 7.785], [4.37, 2.194, 11.665], [4.166, 2.169, 8.397], [8.602, 9.357, 12.136], [9.373, 4.705, 8.04], [10.04, 9.205, 11.379], [0.584, 1.267, 12.998], [2.097, 0.761, 12.589], [4.89, 8.663, 6.658], [9.297, 2.958, 17.975], [8.525, 6.428, 12.108], [5.357, 5.73, 9.874], [7.583, 6.693, 10.808], [7.304, 9.767, 11.226], [3.679, 10.112, 8.496], [10.27, 10.38, 7.513], [7.417, 0.043, 9.749], [9.988, 9.17, 8.527], [6.169, 7.696, 7.113], [6.127, 0.39, 8.678], [6.154, 7.097, 10.146], [2.44, 5.751, 13.297], [9.416, 6.224, 5.756], [9.2, 7.764, 6.251], [9.718, 3.328, 10.379], [3.346, 4.692, 14.097], [2.778, 2.097, 11.961], [9.96, 6.006, 11.504], [1.046, 8.952, 10.773], [8.571, 9.499, 9.204], [10.389, 3.931, 9.052], [5.176, 7.835, 11.206], [7.962, 1.496, 10.23], [7.162, 3.926, 10.868], [1.529, 7.428, 10.96], [9.675, 1.681, 15.109], [9.216, 4.729, 6.409], [3.746, 9.859, 6.876], [6.428, 7.874, 8.737], [5.076, 3.48, 6.248], [2.205, 9.547, 6.336], [0.645, 10.102, 6.18], [0.906, 2.618, 6.51], [0.977, 9.071, 9.147], [0.717, 1.18, 5.708], [4.694, 3.429, 10.675], [3.995, 2.358, 6.776], [5.842, 6.102, 6.815], [2.51, 2.918, 6.384], [4.596, 0.791, 9.159], [4.629, 0.848, 10.752], [0.59, 2.769, 8.13], [10.373, 3.712, 5.834], [1.984, 10.032, 11.501], [10.183, 8.895, 5.485], [5.499, 8.604, 13.665], [5.299, 2.113, 12.982], [2.001, 5.088, 11.874], [10.475, 4.179, 22.328], [6.855, 1.617, 18.252], [5.449, 2.904, 17.407], [10.968, 6.04, 18.207], [1.726, 0.044, 22.621], [6.975, 7.952, 23.718], [3.471, 2.706, 23.72], [6.975, 9.426, 22.329], [0.917, 1.059, 18.354], [8.374, 1.822, 16.725], [6.974, 1.454, 22.136], [1.227, 3.63, 15.724], [2.591, 6.599, 16.153], [5.223, 1.409, 24.093], [1.724, 1.414, 24.093], [9.017, 0.008, 17.339], [6.991, 0.578, 19.912], [10.474, 2.708, 23.721], [3.476, 9.429, 22.335], [10.477, 6.643, 20.094], [6.971, 2.704, 23.72], [1.066, 6.229, 14.001], [1.724, 6.662, 24.094], [10.478, 7.956, 23.722], [4.954, 9.318, 17.605], [3.475, 1.456, 22.135], [9.111, 5.197, 20.235], [5.224, 0.042, 22.62], [5.222, 5.29, 22.614], [8.169, 8.746, 17.616], [6.978, 6.702, 22.131], [6.833, 6.987, 17.671], [8.72, 1.409, 24.092], [11.002, 9.709, 19.055], [5.016, 5.344, 20.304], [3.343, 1.142, 19.969], [8.725, 6.659, 24.087], [1.724, 5.295, 22.618], [5.377, 5.839, 18.35], [1.72, 3.856, 24.147], [6.645, 9.438, 18.864], [8.267, 5.445, 13.357], [5.122, 0.324, 20.563], [5.223, 3.85, 24.142], [2.961, 4.542, 16.05], [4.395, 2.799, 19.17], [10.48, 1.458, 22.137], [3.475, 7.954, 23.72], [8.874, 7.486, 16.227], [6.653, 4.284, 18.288], [1.471, 8.037, 19.749], [8.902, 0.373, 20.389], [8.723, 3.852, 24.143], [2.096, 2.742, 20.233], [10.477, 9.429, 22.334], [4.194, 7.65, 18.288], [1.439, 8.944, 17.338], [6.974, 4.176, 22.328], [2.172, 7.132, 18.054], [8.339, 3.982, 15.57], [5.226, 6.657, 24.087], [3.473, 6.706, 22.134], [10.485, 6.708, 22.134], [3.819, 0.326, 18.179], [8.723, 5.291, 22.616], [9.437, 8.255, 19.14], [3.471, 4.178, 22.332], [8.724, 0.04, 22.62], [5.226, 9.099, 24.145], [8.723, 9.101, 24.146], [1.727, 9.104, 24.15], [3.283, 4.341, 20.058], [3.323, 7.18, 13.111], [7.028, 7.206, 15.022], [1.607, 5.365, 20.528], [8.754, 5.22, 17.67], [1.732, 0.024, 20.503], [0.449, 9.884, 14.785], [10.348, 2.649, 20.061], [8.486, 2.787, 12.698], [3.69, 2.621, 16.399], [6.465, 2.022, 15.725], [6.516, 9.338, 16.199], [1.981, 1.026, 16.433], [8.73, 10.429, 13.342], [5.226, 0.14, 14.516], [3.842, 9.529, 15.907], [10.106, 3.954, 14.228], [8.399, 7.906, 12.862], [3.22, 5.177, 18.226], [6.656, 3.771, 13.91], [2.025, 8.348, 14.932]]}, "run_times": ["melt and quench of 2 cells with the learned potential PET-MAD, 64 runs (164 atoms): 2,066 to 4,894 s each on 4 vCPUs (AMD EPYC, Intel Xeon).", "r²SCAN relaxation in VASP, 127 runs (164 atoms): 2,316 to 6,812 s each on 16 vCPUs (AMD EPYC, Intel Xeon).", "HSE06 single point in VASP, 4 runs (164 atoms): 1,960 to 2,099 s each on 16 vCPUs (AMD EPYC)."]}